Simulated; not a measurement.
{"formula": "AgZnGaS3", "space_group": "Cm", "property": "quasiparticle band gap", "method": {"name": "G₀W₀ from r²SCAN with the DFT code's correction for the incomplete basis, without phonons or spin–orbit coupling, but for the values that name the coupling", "program": "The DFT code, with the basis correction from", "known_error": "In our tests on 29 compounds of Ag, G₀W₀ from r²SCAN with the basis correction and the self-energy's diagonal alone missed 16 measured band gaps by 0.2 eV on average (by 7% in the median) and by 0.4 at worst, and was too wide in 4 and too narrow in 12. It lay from 0.27 eV below to 0.70 eV above the 13 measured optical gaps, which excitons can lower, and differed from them by 9% in the median. Spin–orbit coupling was included in those tests."}, "notes": ["For the gap with spin–orbit coupling, each band edge is moved as the coupling moves it in r²SCAN.", "Excitons absorb light below this gap: by some tens of meV in a covalent semiconductor, by up to several tenths of an eV in an oxide, and by 1 to 4 eV where molecular ions or separate groups, such as NO₂⁻ or VO₄³⁻, hold them.", "Coordinates of k are in the reciprocal axes of the conventional cell."], "caution": "Some of these results are doubtful; see the notes after them.", "values": {"band_gap_eV": 2.28, "gap_type": "indirect, but nearly direct", "valence_top_at": "zone-boundary point k = (1, 0, 0)", "conduction_bottom_at": "Γ", "least_direct_gap_eV": 2.32, "least_direct_gap_at": "Γ", "numerical_error_eV": 0.25, "quasiparticle_weight_at_valence_top": 0.77, "quasiparticle_weight_at_conduction_bottom": 0.81, "gap_between_the_same_states_in_r²SCAN_eV": 1.27, "gap_between_the_same_states_with_bare_exchange_eV": 8.4, "band_gap_with_spin_orbit_eV": 2.27, "least_direct_gap_with_spin_orbit_eV": 2.32}, "structure": {"cell": {"a": 12.933, "b": 3.798, "c": 5.666, "beta": 115.86}, "sites": [["Ag", "2a", 0, 0, 0], ["Zn", "2a", 0.3326, 0, 0.3155], ["Ga", "2a", 0.6638, 0, 0.6643], ["S", "2a", 0.1777, 0, 0.4378], ["S", "2a", 0.4986, 0, 0.6981], ["S", "2a", 0.8182, 0, 0.0662]], "relaxed_in": "r²SCAN", "starting_structure": "a calculated one, made by putting other elements into a structure from the Materials Project or the Crystallography Open Database and relaxing it with the learned potential PET-OMat"}, "ground_state": {"method": "r²SCAN", "program": "dft", "energy_above_hull_meV_per_atom": 22, "band_gap_eV": 1.27, "magnetic_order": "none"}, "notes_on_the_results": {"notes": ["Other k-points, in another valley or along a flat band, lie so near an edge in energy that whether the gap is direct is too close to tell. Taken at face value, the valence band is 0.05 eV lower at Γ than at the zone-boundary point k = (1, 0, 0).", "On 120 k-points, with the screening and the empty bands cut off at 100 eV, G₀W₀'s gap is an unconverged 2.00 eV between the final edge states. Extrapolating the mesh, from 60 and 120 points, changes that by +0.01 eV. The DFT code's own correction for the incomplete basis, taken from two further runs on that finer mesh, one without it and one with it and with the program's own choice of bands and screening cutoff, changes it by +0.27 eV. The numerical error is about ±0.25 eV, mostly from the basis. The basis's share of that error isn't measured for this crystal, but is taken as 40% of the correction, and at least 0.25 eV.", "The compact d levels of Ag and Zn converge very slowly with the basis in GW, so where they form a band edge, the gap rests on the DFT code's correction for that basis, and may be off by a few tenths of an eV. Its accuracy isn't established for Zn, where the error may be larger.", "Spin–orbit coupling changes r²SCAN's gap by under 0.02 eV.", "As is usual, this G₀W₀ takes only the self-energy's diagonal, and linearises the quasiparticle equation. The weights Z are from the runs without the basis correction.", "The DFT code gives the quasiparticle levels and their correction for the basis, and our own scripts extrapolate them in k-points and interpolate them onto a denser mesh of k-points."]}, "run_times": {"this_property": ["G₀W₀@r²SCAN quasiparticle energies with their ground state (6 atoms, 60 k-points, 315 bands, 100 eV screening cutoff): 46 s on 4 vCPUs (AMD EPYC).", "G₀W₀@r²SCAN quasiparticle energies with their ground state (6 atoms, 120 k-points, 315 bands, 100 eV screening cutoff): 24 s on 16 vCPUs (AMD EPYC).", "r²SCAN single point with band energies (6 atoms, 64 k-points, bands at 34 k-points): 12 s on 4 vCPUs (AMD EPYC).", "G₀W₀@r²SCAN quasiparticle energies without the basis correction, with their ground state (6 atoms, 120 k-points, 315 bands, 100 eV screening cutoff): 4.2 min on 4 vCPUs (Intel Xeon).", "G₀W₀@r²SCAN quasiparticle energies with the basis correction, with their ground state (6 atoms, 120 k-points, 198 bands, 100 eV screening cutoff): 4.4 min on 4 vCPUs (Intel Xeon).", "r²SCAN+SOC single point with band energies (6 atoms, 64 k-points, with a search for the band edges over many further k-points): 10 s on 16 vCPUs (AMD EPYC).", "Together these used 47 vCPU-minutes."]}}